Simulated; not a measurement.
{"film": "PtSi", "face": "PtSi(011)", "precursor": "Pt(CH3)2(cod)", "co_reactants": ["SiH3N(CH3)2"], "abbreviations": {"cod": "1,5-cyclooctadiene, C8H12"}, "about": "A calculated cycle of thermal atomic layer deposition (ALD), in growth on one face of the film itself, so it says nothing of nucleation on another material. Its values are calculated, and use a measurement only where they say so. The precursor and the process may never have been tried, and volatility wasn't calculated. * marks an adsorbed species, (g) a gas and (s) a solid. Formulas show which atoms are joined, and no multiple bonds.", "caveat": "In rev-vdW-DF2's tests of this slab with Cl, CO and an adatom, a finer k-mesh than the energies' moved an energy of adsorption by up to 0.02 eV (1.4%), and more held layers by 0.11 eV (9.7%), where the percentages are of those energies' mean size.", "series": ["Thermal ALD on PtSi(011) with SiH3N(CH3)2, in which the metal's precursor changes", "Thermal ALD on PtSi(011) from Pt(CH3)2(cod), in which the co-reactant changes", "Thermal ALD from Pt(CH3)2(cod) and SiH3N(CH3)2, in which the film or its face changes"], "conditions": "Pt(CH3)2(cod) at 10 Pa for 2 s, then SiH3N(CH3)2 at 100 Pa for 10 s, each followed by 5 s in vacuum.", "method": {"slab": "The slab was cut from the crystal at rev-vdW-DF2's lattice (a = 5.657, b = 3.626, c = 5.967 Å), and is 8.2 Å thick, with its lowest 50% of atoms held and Si outermost. In rev-vdW-DF2 it had the lowest surface energy of 37 endings of 9 low-index faces that aren't polar, each in its smallest cell, at chemical potentials midway between those of the film's equilibria with its two neighbouring solids.", "dft": "Plane-wave PAW DFT in our DFT code. Each adsorbed fragment and each step was calculated alone on a slab about 11 to 14 Å wide. Learned potentials proposed poses and paths, and rev-vdW-DF2 gave the structures and the adsorbates' harmonic vibrations. r²SCAN+rVV10, optB88-vdW and RPBE are single points on those. optB88-vdW is close kin to rev-vdW-DF2, so their agreement shows little. RPBE has no dispersion, and can leave a molecule unbound on those structures, which acts as a false barrier to its landing, so its kinetics means little for bulky precursors.", "network": "The steps were listed by rule: the loss of each ligand, the scissions of small fragments, chosen transfers of H and of ligands, and the ways to volatile products. A step outside that list may be faster. A metal complex or silane that any of our cycles doses is taken only in the pose in which it lands, even where a step makes it on the face. Some have a form that is lower by 0.2 to about 2 eV, so such a step can be far too slow. A larger ligand breaks down only by the one or two routes that a rough search with the learned potential PET-MAD found easiest, and takes H in one order. That choice matters: for one Ru precursor, adding other cycles' carbon fragments cut the growth 7 to 600 times, and the precursor's own deposition thousands of times.", "rates": "Harmonic transition-state theory, on the adsorbates' own modes less a saddle's lowest, with those under 50 cm⁻¹ raised to that, and ideal gases with their full entropy. There's no tunnelling, and equivalent paths count once. Diffusion and a molecule's landing in its adsorbed state are assumed to have no barrier. An atom joins or leaves a solid, with no barrier, as a bare adatom. On a flat face a lone one usually lies well above the solid, so the last ligand may leave more easily at a real step or island. A metal atom can also do so with one of the face's O, as at a kink, and in a further run with one halogen. Either can give etching, which may or may not be real. Where DFT's layers of a compound film's own elements, or of Al or Zn, gather into islands, atoms also pass straight between those and the solids, which can speed etching as well as growth, though a step's values are a lone adatom's. Other atoms first have to leave theirs.", "simulation": "Our own mean-field rate equations, with 15 sites a nm² and nothing fitted to measurements, ran from the clean face for up to 100 cycles. Residues can go on building up for thousands, so even a growth that isn't marked as still changing may later fall, or stop. By-products never return, one with a metal, Si or B but no C or H leaves no faster than its vapour pressure in that functional allows (where it isn't also a reactant, and the calculated solids and 100 Pa of O2 can make it up; RPBE's is often many powers of ten above the others', and can give false etching), and the face keeps its structure. In a cycle, residues stay on top and block the face, and a solid that their chemical potentials favour is only noted. The precursor was also run by itself, on the steps that all its cycles on this face share, and once more with its metal's carbides, nitrides, oxides and phosphides free to grow and one atomic layer of the film within reach. Any carbon of its own can also become graphite, with no barrier, in a third such run, and in no other. In those three its own O, and its N except on a nitride, are crowded as its other fragments are. No other solid has a surface of its own, so the model can miss the growth of an oxide that ends a real window. The cycles ended sooner only where they repeated exactly, or were very slow to integrate. Any others are marked as still changing if their deposit varied by over 5% plus 0.005 atoms a nm² in the last 30, unless they swing. A swing's mean can depend on the time steps. The metal and each calculated compound of the film's two elements can grow, with no barrier to nucleation or to mixing, though a bare metal atom reaches a compound only through its pure solid, and one atomic layer of the earlier film can react in each cycle, or in the whole of a reactant's run by itself. Many windows rest on that depth. Pt2Si3 is left out, as it's unstable to PtSi and Si at 300 °C in all four functionals. Si or B that nothing takes up stays adsorbed, so its dose limits itself by assumption. Bare foreign adatoms that are under 1e-20 a site name no solid, unless the face also holds islands of them, or bare carbon chains.", "crowding": "A fragment's binding weakens as in DFT's layers of it, or of one with the same two or more atoms other than H, and steeply beyond the densest, which a small cell can make too sharp for a large ligand. Any other, and NH3, is raised by the layer's spreading pressure times its van der Waals footprint, and if it's volatile by at most its binding. Any attraction in DFT's layers is left out, unless single atoms gather into islands. A gas with a calculated vapour pressure counts as volatile above 1e-4 Pa, a sharp switch that can itself start or stop the growth. Only this cycle's own layers lend their curves, so another cycle on this face may crowd the same fragment differently. A molecule that may lie on top of the layer takes almost no room, so one that evaporates slowly can pile up past a layer. A metal complex's saddle is raised as its reactants are, and any other by the mean of its two sides. There are no hydrogen bonds between unlike species, so NH3 and H2O are hindered too much. In 5678 of our rev-vdW-DF2 calculations of a fragment or a saddle in a layer of another, made after this rule was chosen, the mean rise was 0.52 eV, and 0.80 eV by this rule, whose mean error was 0.50 eV (77% of the rises' mean size). 40% of those layers were of O, CO, Cl or F, and 75% on pure metals. A full layer can jam, since a step's products need their whole size in it, which can give a false lack of growth. Growth can be very sensitive to those sizes: making one residue 7% smaller cut one cycle's a hundredfold, and giving fragments that differ only in H their own sizes, in place of one, moved some onsets by over 200 K, in several functionals alike. The model also assumes that H crowds only H, that bare metal atoms crowd only each other, that a co-reactant's own O, N, halogen, Si, B, Al or Zn species crowd only each other (but for O beside a halide or oxide precursor), and that all the rest crowd each other. In DFT's layers those groups do crowd each other. The assumption stands in for a real layer's defects and for reactions on top of it, so the groups' amounts can add up to more than a real face holds. One further run has a single group. Where a layer was calculated in two cells, and its lone fragment binds more strongly in the wider one than in the narrower, that gain is left out, as is any smaller repulsion."}, "checks_against_measurements": ["This model missed our pass mark against published processes (70% of each outcome right, and temperatures within 50 K, better than guessing their median and 75% in order). So did an earlier version, whose cases guided its changes. It ran at its own doses, on flat faces, and is fitted to no case, but wasn't built blind to any. Growth counted, self-limited or not, at any temperature that the paper tried, unless one foreign solid stayed favoured. The figures are rev-vdW-DF2's. Its new cases are too few for a pass. Of 6 processes that grew the metal, it grew it in 3, but all of those are just old cases with one more dose. In 6 that grew an oxide or a nitride, it grew no metal, but nothing else either. For 7 precursors, its temperatures of decomposition were a mean 219 K from the published ones (42% of the absolute temperature; +162 K with its sign), or 120 K (23%; +40 K) if their carbon can become graphite, against 85 K for guessing their median. Many of the published ones are only upper bounds, and one is disputed. On the old cases, which are no test of the changes, it grew the metal in 19 of the 24 that did (RPBE in 4, and rev-vdW-DF2 in 2 if every adsorbate crowds every other), and wrongly in 3 of the 11 that didn't. It was off by 78 K (16%; +58 K) in 18 lowest reported temperatures of growth, against 47 K for guessing, and by 267 K (50%; +255 K) in 8 of decomposition, or 126 K (24%; +37 K) with graphite, against 86 K. Temperatures outside 50 to 650 °C count as those ends, and without graphite 9 of the 15 precursors didn't decompose below 650 °C. Most of the processes that grew the metal burn the ligands of Ru, Rh or Ir, and none confirms the model's growth from a chloride, or of a silicide or an aluminide.", "Against the tabulated enthalpies of 26 whole reactions of 12 precursors (halides, carbonyls and RuO₄), for each molecule of precursor, the mean absolute error was 1.57 eV (47% of the mean size) in rev-vdW-DF2, 1.59 (47%) in r²SCAN+rVV10, 1.94 (57%) in optB88-vdW and 1.76 (52%) in RPBE. Every one was too far uphill in every method, so the methods' spread doesn't show this error. VASP repeated three of them in all but RPBE, and was a further 0.05 to 0.36 eV uphill (2% to 13% of the error). In rev-vdW-DF2, 93 differences between them of over 0.3 eV (5.1 on average) were 15% off, and 95% had the right sign. So rev-vdW-DF2 missed our pass mark (0.5 eV and 15%). For 3 that burn two precursors' ligands, the mean absolute error was 5.53 eV (8.9% of the mean size) in rev-vdW-DF2, 4.46 (7.1%) in r²SCAN+rVV10, 5.67 (9.1%) in optB88-vdW and 4.88 (7.8%) in RPBE. So rev-vdW-DF2 missed our pass mark (the same).", "Against 15 barriers of small molecules on Ru, Rh, Ir and NiAl, derived from measurements (three are those of functionals that match molecular beams, one of them RPBE), the mean absolute error was 0.41 eV (46% of the mean size) in rev-vdW-DF2, 0.50 (55%) in r²SCAN+rVV10, 0.35 (39%) in optB88-vdW and 0.16 (18%) in RPBE. On average rev-vdW-DF2 put the 7 from the gas 0.56 eV (77%) too low, the 5 splittings on the surface 0.29 eV (31%) too low and the 3 recombinations 0.28 eV (22%) too high. In rev-vdW-DF2, 29 differences between them of over 0.2 eV (0.87 on average) were 58% off, and 86% had the right sign. So rev-vdW-DF2 missed our pass mark (0.2 eV and 25%, with differences under 50% off and 85% right in sign). RPBE met it. Trends between faces are barely tested. No measured case had a halogen, a precursor or a large ligand, or was on Mo or a silicide.", "Against 9 binding energies of H, O and small molecules on Ru, Rh and Ir, derived from measurements, the mean absolute error was 0.33 eV (29% of the mean size) in rev-vdW-DF2, 0.49 (43%) in r²SCAN+rVV10, 0.33 (29%) in optB88-vdW and 0.29 (25%) in RPBE. In rev-vdW-DF2, all of them were too strong. RPBE's error is mostly that of NH₃ and two alkanes, which it binds too weakly or not at all. In rev-vdW-DF2, 7 differences between them of over 0.2 eV (0.61 on average) were 25% off, and 100% had the right sign. So rev-vdW-DF2 missed our pass mark (0.2 eV and 25%, with differences under 50% off and 85% right in sign). Trends between faces are barely tested. No measured case had a halogen, a precursor or a large ligand, or was on Mo or a compound."], "this_network": {"fragments": 84, "steps": {"with a saddle": 123, "with no saddle on their lowest proposed path": 1, "with an estimated top": 1}, "layers": 16}, "how_steps_are_given": "Each functional's list is the reaction energy and the barrier (electronic, in eV), and log10 of the rate constant per second at 200, 300 and 400 °C. All are for the bare face, and count from reactants that lie apart, so crowding changes them. A rate is the constant times each reactant's coverage, and a landing's is for one site at its dose's pressure. The bonds and the prefactor are rev-vdW-DF2's, and the prefactor goes with the electronic barrier at 300 °C. The lists of fastest steps rank only scissions, chosen transfers and desorption, and not additions or most other reverse steps, which may be faster.", "cycle": {"simulation": "rev-vdW-DF2's at 600 °C", "outcome": "self-limited growth, with solid C favoured", "its mean cycle's balance for each Pt atom, to two figures, without traces but with side reactions, which an endless supply of gas can make huge": "Pt(CH3)2(cod)(g) + SiH3N(CH3)2(g) → 0.99 PtSi(s) + 0.99 CH3NCH2(g) + 0.43 C2H4(g) + 4 C2H2(g) + 4.5 H2(g) + 1.1 CH3(g)", "route": "One closed route along that cycle's net flows, for one unit of PtSi. Others run beside it, so its net reaction needn't be the balance.", "net": {"reaction": "Pt(CH3)2(cod)(g) + SiH3N(CH3)2(g) → PtSi(s) + CH3NCH2(g) + 5 C2H2(g) + 6 H2(g)", "electronic energy, and free energy at 200, 300 and 400 °C with each gas at 1 bar, in eV": {"rev-vdW-DF2": [12.58, 4.19, 2.75, 1.29], "r²SCAN+rVV10": [13.6, 5.2, 3.77, 2.31], "optB88-vdW": [12.4, 4.0, 2.56, 1.1], "RPBE": [11.33, 2.93, 1.49, 0.03]}, "agreement": "The functionals agree on the sign at 300 °C, where they differ by up to 2.28 eV, or 86% of its mean size.", "by_other_methods": {"about": "Enthalpy at 298 K, partly from measurement. The gases and the solid's free atoms are in each method, in Gaussians, with rev-vdW-DF2's vibrations. The atoms condense by their elements' measured enthalpies of sublimation (CRC Handbook, 2000), and a compound forms from its elements in rev-vdW-DF2. It has no spin–orbit coupling, whose lowering of a heavy atom would put deposition further downhill. No rate or simulation uses it. Against the tabulated enthalpies of 12 reductions of gaseous halides and oxides by H₂, the mean absolute error was 0.46 eV (20% of the mean size) in ωB97M-V, 0.55 (23%) in ωB97M(2) and 0.35 (15%) in CCSD(T). So ωB97M-V missed our pass mark (0.5 eV and 15%). On the 26 reactions by which the slabs' methods were checked, the mean absolute error was 0.72 eV (21% of the mean size) in ωB97M-V, 0.85 (25%) in ωB97M(2) and 0.32 (9.4%) in CCSD(T). On the 3 that burn ligands, the mean absolute error was 1.68 eV (2.7% of the mean size) in ωB97M-V, 1.68 (2.7%) in ωB97M(2) and 0.32 (2.1%) in CCSD(T) (on the 1 that gave a value). No scored case had Rh or Ir.", "enthalpy_at_25_°C_eV": {"CCSD(T)": 10.36, "ωB97M-V": 10.64, "ωB97M(2)": 10.97}}}, "doses": [{"dose": "Pt(CH3)2(cod)", "sum": "Pt(CH3)2(cod)(g) + Si* → PtSi(s) + CH2CCHCHCHCHCC* + C2H2(g) + 5 H2(g)", "steps": [{"step": "Pt(CH3)2(cod)(g) → Pt(CH3)2(cod)*", "rev-vdW-DF2": [-2.03, 0.0, 3.6, 3.6, 3.6], "r²SCAN+rVV10": [-2.5, 0.0, 3.6, 3.6, 3.6], "optB88-vdW": [-2.13, 0.0, 3.6, 3.6, 3.6], "RPBE": [-0.22, 0.0, -0.1, -0.3, -0.5]}, {"step": "Pt(CH3)2(cod)* → Pt(CH3)(cod)* + CH3*, with no saddle by assumption", "note": "Many starts of Pt(CH3)2(cod)* fell apart as they relaxed on the learned potential PET-MAD, so the simulation lets it split and rejoin with no saddle, beside any path that has one. DFT didn't test that.", "reaction_energy_eV": {"rev-vdW-DF2": -1.43, "r²SCAN+rVV10": -1.63, "optB88-vdW": -1.37, "RPBE": -1.61}}, {"step": "Pt(CH3)(cod)* → Pt(cod)* + CH3*", "rev-vdW-DF2": [-1.39, 0.36, 8.8, 9.4, 9.8], "r²SCAN+rVV10": [-1.54, 0.34, 8.9, 9.5, 9.9], "optB88-vdW": [-1.31, 0.41, 8.2, 9.0, 9.5], "RPBE": [-1.76, 0.41, 8.2, 8.9, 9.4], "bonds_at_the_saddle": "Pt–C 2.40 Å", "log10_prefactor": 12.5}, {"step": "Pt(cod)* → Pt(cyclo[CH2CH2CHCHCH2CHCHCH])* + H*", "rev-vdW-DF2": [-0.63, 1.13, 2.1, 3.9, 5.1], "r²SCAN+rVV10": [-0.8, 1.22, 1.1, 3.0, 4.4], "optB88-vdW": [-0.61, 1.12, 2.2, 3.9, 5.2], "RPBE": [-0.06, 1.61, -3.0, -0.3, 1.6], "bonds_at_the_saddle": "C–H 1.59 Å", "log10_prefactor": 13.8}, {"step": "Pt(cyclo[CH2CH2CHCHCH2CHCHCH])* → Pt* + cyclo[CH2CH2CHCHCH2CHCHCH]*", "note": "Its lowest proposed path only rose, with no saddle, so the barrier is a lower bound for that path.", "rev-vdW-DF2": [0.73, 1.35, 0.6, 2.9, 4.6], "r²SCAN+rVV10": [0.76, 1.38, 0.2, 2.6, 4.3], "optB88-vdW": [0.65, 1.27, 1.4, 3.6, 5.1], "RPBE": [0.81, 1.11, 3.1, 5.0, 6.3], "log10_prefactor": 14.7}, {"step": "cyclo[CH2CH2CHCHCH2CHCHCH]* → cyclo[CH2CHCHCHCH2CHCHCH]* + H*", "rev-vdW-DF2": [-0.27, 0.88, 6.3, 7.7, 8.7], "r²SCAN+rVV10": [-0.4, 0.92, 5.9, 7.4, 8.4], "optB88-vdW": [-0.31, 0.89, 6.2, 7.6, 8.6], "RPBE": [-0.41, 0.8, 7.2, 8.5, 9.4], "bonds_at_the_saddle": "C–H 1.44 Å", "log10_prefactor": 15.5}, {"step": "cyclo[CH2CHCHCHCH2CHCHCH]* → cyclo[CH2CHCHCHCHCHCHCH]* + H*", "rev-vdW-DF2": [0.1, 0.84, 5.3, 6.6, 7.5], "r²SCAN+rVV10": [0.05, 0.85, 5.2, 6.5, 7.4], "optB88-vdW": [0.13, 0.85, 5.2, 6.5, 7.4], "RPBE": [0.16, 0.74, 6.3, 7.4, 8.2], "bonds_at_the_saddle": "C–H 1.49 Å", "log10_prefactor": 14.0}, {"step": "cyclo[CH2CHCHCHCHCHCHCH]* → cyclo[CCH2CHCHCHCHCHCH]* + H*", "rev-vdW-DF2": [-0.25, 1.1, 3.6, 5.4, 6.7], "r²SCAN+rVV10": [-0.38, 1.17, 2.9, 4.8, 6.2], "optB88-vdW": [-0.32, 1.11, 3.5, 5.3, 6.6], "RPBE": [-0.68, 0.7, 7.9, 8.9, 9.7], "bonds_at_the_saddle": "C–H 1.50 Å", "log10_prefactor": 15.1}, {"step": "cyclo[CCH2CHCHCHCHCHCH]* → cyclo[CCH2CCHCHCHCHCH]* + H*", "rev-vdW-DF2": [0.36, 1.55, -1.9, 0.7, 2.6], "r²SCAN+rVV10": [0.29, 1.66, -3.1, -0.3, 1.7], "optB88-vdW": [0.35, 1.61, -2.6, 0.2, 2.1], "RPBE": [0.27, 1.51, -1.5, 1.0, 2.8], "bonds_at_the_saddle": "C–H 1.76 Å", "log10_prefactor": 14.3}, {"step": "cyclo[CCH2CCHCHCHCHCH]* → cyclo[CCCH2CCHCHCHCH]* + H*", "rev-vdW-DF2": [0.42, 1.26, 1.2, 3.3, 4.7], "r²SCAN+rVV10": [0.32, 1.27, 1.0, 3.1, 4.6], "optB88-vdW": [0.46, 1.28, 1.0, 3.1, 4.6], "RPBE": [0.84, 1.5, -1.4, 1.1, 2.9], "bonds_at_the_saddle": "C–H 1.70 Å", "log10_prefactor": 14.3}, {"step": "cyclo[CCCH2CCHCHCHCH]* → CH2CCHCHCHCHCC*", "rev-vdW-DF2": [-0.33, 0.55, 8.6, 9.6, 10.3], "r²SCAN+rVV10": [-0.47, 0.56, 8.5, 9.5, 10.3], "optB88-vdW": [-0.41, 0.45, 9.6, 10.5, 11.1], "RPBE": [-0.84, 0.04, 13.0, 13.1, 13.1], "bonds_at_the_saddle": "C–C 2.19 Å", "log10_prefactor": 14.4}, {"step": "CH3* → CH2* + H*", "times": "2", "rev-vdW-DF2": [0.87, 1.88, -6.5, -3.2, -0.9], "r²SCAN+rVV10": [0.83, 2.0, -7.8, -4.3, -1.8], "optB88-vdW": [0.9, 1.95, -7.2, -3.8, -1.4], "RPBE": [1.0, 2.07, -8.6, -4.9, -2.3], "bonds_at_the_saddle": "C–H 1.79 Å", "log10_prefactor": 13.3}, {"step": "CH2* → CH* + H*", "rev-vdW-DF2": [0.46, 1.82, -4.7, -1.5, 0.7], "r²SCAN+rVV10": [0.35, 1.89, -5.5, -2.2, 0.1], "optB88-vdW": [0.41, 1.85, -5.0, -1.8, 0.5], "RPBE": [0.46, 1.83, -4.8, -1.6, 0.6], "bonds_at_the_saddle": "C–H 1.88 Å", "log10_prefactor": 14.4}, {"step": "CH2* + CH* → CH2CH*", "rev-vdW-DF2": [-1.36, 0.74, 5.1, 6.4, 7.4], "r²SCAN+rVV10": [-1.3, 0.92, 3.2, 4.9, 6.1], "optB88-vdW": [-1.41, 0.77, 4.8, 6.2, 7.2], "RPBE": [-1.6, 0.79, 4.6, 6.1, 7.1], "bonds_at_the_saddle": "C–C 2.14 Å", "log10_prefactor": 13.0}, {"step": "CH2CH* → C2H2* + H*", "rev-vdW-DF2": [-0.04, 1.46, -2.0, 0.4, 2.1], "r²SCAN+rVV10": [-0.2, 1.48, -2.3, 0.2, 1.9], "optB88-vdW": [0.0, 1.58, -3.3, -0.7, 1.2], "RPBE": [0.0, 1.65, -4.1, -1.3, 0.7], "bonds_at_the_saddle": "C–H 1.39 Å", "log10_prefactor": 13.2}, {"step": "C2H2* → C2H2(g)", "rev-vdW-DF2": [2.28, 2.28, -6.7, -2.6, 0.3], "r²SCAN+rVV10": [2.59, 2.59, -10.0, -5.3, -2.1], "optB88-vdW": [2.25, 2.25, -6.4, -2.3, 0.5], "RPBE": [1.87, 1.87, -2.3, 1.0, 3.3], "log10_prefactor": 17.5}, {"step": "2 H* → H2*", "times": "5", "rev-vdW-DF2": [1.23, 1.66, -3.5, -0.6, 1.4], "r²SCAN+rVV10": [1.59, 1.9, -6.1, -2.7, -0.3], "optB88-vdW": [1.2, 1.7, -4.0, -1.0, 1.1], "RPBE": [1.2, 1.7, -3.9, -0.9, 1.2], "bonds_at_the_saddle": "H–H 0.98 Å", "log10_prefactor": 14.0}, {"step": "H2* → H2(g)", "times": "5", "rev-vdW-DF2": [0.05, 0.05, 11.8, 11.7, 11.6], "r²SCAN+rVV10": [0.05, 0.05, 11.8, 11.8, 11.7], "optB88-vdW": [0.07, 0.07, 11.6, 11.5, 11.5], "RPBE": [-0.01, 0.0, 12.4, 12.3, 12.1], "log10_prefactor": 12.2}, {"step": "Pt* → Pt(s)", "reaction_energy_eV": {"rev-vdW-DF2": -0.51, "r²SCAN+rVV10": -0.51, "optB88-vdW": -0.49, "RPBE": -0.42}}, {"step": "Pt(s) + Si* → PtSi(s)", "reaction_energy_eV": {"rev-vdW-DF2": -1.54, "r²SCAN+rVV10": -1.6, "optB88-vdW": -1.52, "RPBE": -1.53}}]}, {"dose": "SiH3N(CH3)2", "sum": "CH2CCHCHCHCHCC* + SiH3N(CH3)2(g) → CH3NCH2(g) + 4 C2H2(g) + H2(g) + Si*", "steps": [{"step": "CH2CCHCHCHCHCC* → CH2CCHCH* + CHCHCC*", "rev-vdW-DF2": [-0.12, 2.01, -8.5, -4.9, -2.4], "r²SCAN+rVV10": [-0.32, 2.06, -9.0, -5.3, -2.7], "optB88-vdW": [-0.15, 2.09, -9.4, -5.6, -2.9], "RPBE": [-0.18, 2.44, -13.1, -8.7, -5.6], "bonds_at_the_saddle": "C–C 2.08 Å", "log10_prefactor": 12.8}, {"step": "SiH3N(CH3)2(g) → SiH3N(CH3)2*", "rev-vdW-DF2": [-1.39, 0.0, 5.0, 4.9, 4.9], "r²SCAN+rVV10": [-1.63, 0.0, 5.0, 4.9, 4.9], "optB88-vdW": [-1.43, 0.0, 5.0, 4.9, 4.9], "RPBE": [-0.31, 0.0, 2.2, 1.9, 1.7]}, {"step": "SiH3N(CH3)2* → SiH2N(CH3)2* + H*", "note": "Its top is the highest of several saddles.", "rev-vdW-DF2": [-1.08, 0.34, 8.7, 9.3, 9.7], "r²SCAN+rVV10": [-1.25, 0.34, 8.7, 9.3, 9.7], "optB88-vdW": [-1.0, 0.42, 7.8, 8.5, 9.1], "RPBE": [-1.04, 0.47, 7.3, 8.1, 8.7], "bonds_at_the_saddle": "Si–H 1.60 Å", "log10_prefactor": 12.3}, {"step": "SiH2N(CH3)2* → N(CH3)2* + SiH2*", "rev-vdW-DF2": [0.15, 0.54, 8.1, 9.0, 9.7], "r²SCAN+rVV10": [0.06, 0.63, 7.1, 8.2, 9.0], "optB88-vdW": [0.14, 0.55, 7.9, 8.9, 9.6], "RPBE": [-0.07, 0.54, 8.1, 9.0, 9.7], "bonds_at_the_saddle": "N–Si 2.56 Å", "log10_prefactor": 13.8}, {"step": "CH2CCHCH* → CH2CCHC* + H*", "rev-vdW-DF2": [1.14, 2.3, -10.0, -5.9, -3.1], "r²SCAN+rVV10": [1.11, 2.42, -11.3, -7.0, -4.0], "optB88-vdW": [1.2, 2.39, -11.0, -6.8, -3.8], "RPBE": [1.23, 2.48, -11.9, -7.5, -4.4], "bonds_at_the_saddle": "C–H 1.74 Å", "log10_prefactor": 14.3}, {"step": "CH2CCHC* → CH2C* + CHC*", "rev-vdW-DF2": [0.94, 1.81, -3.8, -0.5, 1.8], "r²SCAN+rVV10": [0.91, 1.85, -4.3, -0.9, 1.4], "optB88-vdW": [0.8, 1.68, -2.4, 0.6, 2.7], "RPBE": [0.66, 1.68, -2.4, 0.6, 2.7], "bonds_at_the_saddle": "C–C 2.40 Å", "log10_prefactor": 15.3}, {"step": "CHCHCC* → CCHCC* + H*", "rev-vdW-DF2": [0.73, 1.8, -4.8, -1.7, 0.5], "r²SCAN+rVV10": [0.71, 1.91, -5.8, -2.6, -0.3], "optB88-vdW": [0.75, 1.89, -5.7, -2.5, -0.2], "RPBE": [0.99, 2.1, -7.9, -4.3, -1.7], "bonds_at_the_saddle": "C–H 1.48 Å", "log10_prefactor": 14.2}, {"step": "N(CH3)2* → CH3NCH2* + H*", "rev-vdW-DF2": [0.02, 0.76, 5.2, 6.4, 7.3], "r²SCAN+rVV10": [-0.12, 0.76, 5.3, 6.5, 7.3], "optB88-vdW": [0.04, 0.81, 4.8, 6.0, 6.9], "RPBE": [0.0, 0.86, 4.2, 5.5, 6.5], "bonds_at_the_saddle": "C–H 1.67 Å", "log10_prefactor": 13.1}, {"step": "CCHCC* → CHC* + C2*", "rev-vdW-DF2": [1.48, 2.1, -8.1, -4.3, -1.6], "r²SCAN+rVV10": [1.42, 2.14, -8.6, -4.7, -2.0], "optB88-vdW": [1.41, 2.08, -7.9, -4.2, -1.5], "RPBE": [1.15, 2.03, -7.3, -3.7, -1.1], "bonds_at_the_saddle": "C–C 2.15 Å", "log10_prefactor": 14.2}, {"step": "CH3NCH2* → CH3NCH2(g)", "rev-vdW-DF2": [1.97, 1.97, -2.6, 0.8, 3.3], "r²SCAN+rVV10": [2.29, 2.29, -6.1, -2.0, 0.8], "optB88-vdW": [1.97, 1.97, -2.7, 0.8, 3.2], "RPBE": [1.31, 1.31, 4.3, 6.6, 8.1], "log10_prefactor": 18.1}, {"step": "CH2C* → CHC* + H*", "rev-vdW-DF2": [-0.18, 0.81, 6.2, 7.4, 8.3], "r²SCAN+rVV10": [-0.32, 0.79, 6.5, 7.7, 8.5], "optB88-vdW": [-0.2, 0.86, 5.7, 7.1, 8.0], "RPBE": [-0.2, 0.88, 5.5, 6.9, 7.8], "bonds_at_the_saddle": "C–H 1.35 Å", "log10_prefactor": 14.6}, {"step": "SiH2* → SiH* + H*", "rev-vdW-DF2": [-0.39, 0.61, 7.3, 8.3, 9.0], "r²SCAN+rVV10": [-0.42, 0.65, 6.9, 8.0, 8.7], "optB88-vdW": [-0.35, 0.68, 6.6, 7.7, 8.5], "RPBE": [-0.4, 0.62, 7.3, 8.3, 9.0], "bonds_at_the_saddle": "Si–H 1.89 Å", "log10_prefactor": 13.7}, {"step": "SiH* → Si* + H*", "rev-vdW-DF2": [-0.32, 0.44, 9.1, 9.8, 10.3], "r²SCAN+rVV10": [-0.53, 0.49, 8.6, 9.4, 9.9], "optB88-vdW": [-0.29, 0.46, 8.8, 9.6, 10.1], "RPBE": [-0.44, 0.46, 8.8, 9.6, 10.1], "bonds_at_the_saddle": "Si–H 1.93 Å", "log10_prefactor": 13.6}, {"step": "C2* + H* → CHC*", "rev-vdW-DF2": [-0.89, 1.09, 1.9, 3.9, 5.2], "r²SCAN+rVV10": [-0.77, 1.2, 0.7, 2.9, 4.4], "optB88-vdW": [-0.93, 1.13, 1.5, 3.5, 5.0], "RPBE": [-1.04, 1.15, 1.3, 3.3, 4.8], "bonds_at_the_saddle": "C–H 1.63 Å", "log10_prefactor": 13.4}, {"step": "CHC* + H* → C2H2*", "times": "4", "rev-vdW-DF2": [-0.66, 1.56, -2.9, -0.1, 1.8], "r²SCAN+rVV10": [-0.61, 1.77, -5.2, -2.0, 0.2], "optB88-vdW": [-0.59, 1.62, -3.5, -0.7, 1.3], "RPBE": [-0.55, 1.6, -3.3, -0.5, 1.5], "bonds_at_the_saddle": "C–H 1.37 Å", "log10_prefactor": 13.5}, {"step": "C2H2* → C2H2(g)", "times": "4", "values": "as above"}, {"step": "2 H* → H2*", "values": "as above"}, {"step": "H2* → H2(g)", "values": "as above"}]}]}, "competing_reactions": {"fastest_steps_of_each_reactant_and_ligand": {"Pt(CH3)2(cod)*": [{"step": "Pt(CH3)2(cod)* → Pt(CH3)(cod)* + CH3*, with no saddle by assumption", "values": "as above"}, {"step": "Pt(CH3)2(cod)* → Pt(CH3)(cod)* + CH3*", "note": "Its top is the highest of several saddles.", "rev-vdW-DF2": [-1.43, 0.39, 8.5, 9.2, 9.7], "r²SCAN+rVV10": [-1.63, 0.42, 8.1, 8.9, 9.5], "optB88-vdW": [-1.37, 0.44, 8.0, 8.8, 9.4], "RPBE": [-1.61, 0.42, 8.2, 8.9, 9.5], "bonds_at_the_saddle": "Pt–C 2.29 Å", "log10_prefactor": 12.7}, {"step": "Pt(CH3)2(cod)* → Pt(CH3)2* + cod*", "note": "Its top is the highest of several saddles.", "rev-vdW-DF2": [-0.9, 3.6, 5.5, 6.8], "r²SCAN+rVV10": [-1.0, 1.13, 2.4, 4.5, 6.0], "optB88-vdW": [-0.87, 1.02, 3.4, 5.4, 6.7], "RPBE": [-1.72, 7.3, 8.5, 9.4], "bonds_at_the_saddle": "Pt–C 2.30 Å", "log10_prefactor": 14.4}, {"step": "Pt(CH3)2(cod)* → Pt(CH3)2(cod)(g)", "rev-vdW-DF2": [2.03, 2.03, -2.5, 1.2, 3.7], "r²SCAN+rVV10": [2.5, 2.5, -7.5, -3.0, 0.2], "optB88-vdW": [2.13, 2.13, -3.6, 0.3, 2.9], "RPBE": [0.22, 0.22, 13.0, 13.1, 13.1], "log10_prefactor": 19.0}], "SiH3N(CH3)2*": [{"step": "SiH3N(CH3)2* → SiH2N(CH3)2* + H*", "values": "as above"}, {"step": "SiH3N(CH3)2* → N(CH3)2* + SiH3*", "rev-vdW-DF2": [-0.66, 0.46, 8.1, 8.9, 9.5], "r²SCAN+rVV10": [-0.78, 0.49, 7.8, 8.6, 9.2], "optB88-vdW": [-0.66, 0.52, 7.5, 8.4, 9.0], "RPBE": [-1.0, 0.53, 7.4, 8.3, 9.0], "bonds_at_the_saddle": "N–Si 2.02 Å", "log10_prefactor": 12.9}, {"step": "SiH3N(CH3)2* → SiH3N(CH3)2(g)", "rev-vdW-DF2": [1.39, 1.39, 4.3, 6.6, 8.2], "r²SCAN+rVV10": [1.63, 1.63, 1.7, 4.5, 6.4], "optB88-vdW": [1.43, 1.43, 3.8, 6.3, 7.9], "RPBE": [0.31, 0.31, 13.0, 13.1, 13.1], "log10_prefactor": 18.8}], "CH3*": [{"step": "CH3* → CH2* + H*", "values": "as above"}, {"step": "CH3* → CH3(g)", "rev-vdW-DF2": [3.03, 3.03, -14.7, -9.3, -5.6], "r²SCAN+rVV10": [3.08, 3.08, -15.2, -9.8, -6.0], "optB88-vdW": [2.99, 2.99, -14.3, -9.0, -5.3], "RPBE": [2.65, 2.65, -10.7, -6.0, -2.8], "log10_prefactor": 17.3}], "cod*": [{"step": "cod* → cyclo[CH2CH2CHCHCH2CHCHCH]* + H*", "rev-vdW-DF2": [-0.43, 1.09, 2.1, 3.9, 5.1], "r²SCAN+rVV10": [-0.61, 1.1, 2.0, 3.8, 5.1], "optB88-vdW": [-0.38, 1.22, 0.8, 2.8, 4.2], "RPBE": [0.26, 1.78, -5.1, -2.1, 0.0], "bonds_at_the_saddle": "C–H 1.44 Å", "log10_prefactor": 13.5}, {"step": "cod* → cod(g)", "rev-vdW-DF2": [1.95, 1.95, -1.8, 1.7, 4.1], "r²SCAN+rVV10": [2.31, 2.31, -5.6, -1.4, 1.4], "optB88-vdW": [1.98, 1.98, -2.1, 1.5, 3.9], "RPBE": [1.0, 1.0, 8.3, 10.0, 11.2], "log10_prefactor": 18.8}]}, "the_precursor_alone": {"about": "One dose and purge of the precursor on the clean face at 400 °C, in rev-vdW-DF2's simulation.", "gases_given_off_less_taken_up_per_nm2": {"H2(g)": 9.1, "CH3(g)": 4.0, "Pt(CH3)2(cod)(g)": -2.8, "C2H4(g)": 0.79, "CH4(g)": 0.012}, "left_on_each_nm2": {"CH2CCHCHCHCHCC*": 2.8}, "one_of_its_routes": "PtSi(s) + Pt(CH3)2(cod)(g) → Pt2Si(s) + CH2CCHCHCHCHCC* + 3 H2(g) + 2 CH3(g)", "steps": [{"step": "Pt(CH3)2(cod)(g) → Pt(CH3)2(cod)*", "values": "as above"}, {"step": "Pt(CH3)2(cod)* → Pt(CH3)(cod)* + CH3*, with no saddle by assumption", "values": "as above"}, {"step": "Pt(CH3)(cod)* → Pt(cod)* + CH3*", "values": "as above"}, {"step": "Pt(cod)* → Pt(cyclo[CH2CH2CHCHCH2CHCHCH])* + H*", "values": "as above"}, {"step": "Pt(cyclo[CH2CH2CHCHCH2CHCHCH])* → Pt* + cyclo[CH2CH2CHCHCH2CHCHCH]*", "values": "as above"}, {"step": "cyclo[CH2CH2CHCHCH2CHCHCH]* → cyclo[CH2CHCHCHCH2CHCHCH]* + H*", "values": "as above"}, {"step": "cyclo[CH2CHCHCHCH2CHCHCH]* → cyclo[CH2CHCHCHCHCHCHCH]* + H*", "values": "as above"}, {"step": "cyclo[CH2CHCHCHCHCHCHCH]* → cyclo[CCH2CHCHCHCHCHCH]* + H*", "values": "as above"}, {"step": "cyclo[CCH2CHCHCHCHCHCH]* → cyclo[CCH2CCHCHCHCHCH]* + H*", "values": "as above"}, {"step": "cyclo[CCH2CCHCHCHCHCH]* → cyclo[CCCH2CCHCHCHCH]* + H*", "values": "as above"}, {"step": "cyclo[CCCH2CCHCHCHCH]* → CH2CCHCHCHCHCC*", "values": "as above"}, {"step": "CH3* → CH3(g)", "times": "2", "values": "as above"}, {"step": "2 H* → H2*", "times": "3", "values": "as above"}, {"step": "H2* → H2(g)", "times": "3", "values": "as above"}, {"step": "Pt* → Pt(s)", "values": "as above"}, {"step": "2 PtSi(s) → Pt2Si(s) + Si*", "reaction_energy_eV": {"rev-vdW-DF2": 0.81, "r²SCAN+rVV10": 0.72, "optB88-vdW": 0.77, "RPBE": 0.7}}, {"step": "Pt(s) + Si* → PtSi(s)", "values": "as above"}]}, "by_thermodynamics": {"about": "Each reactant's most favourable overall reaction by itself or with the film, whatever its rate, among the calculated solids and this network's gases, by rev-vdW-DF2's free energy at 300 °C.", "Pt(CH3)2(cod)": {"reaction": "PtSi(s) + Pt(CH3)2(cod)(g) → Pt2Si(s) + 11/2 C(s) + 9/2 CH4(g)", "electronic energy, and free energy at 200, 300 and 400 °C with each gas at 1 bar, in eV": {"rev-vdW-DF2": [-5.23, -7.67, -8.12, -8.56], "r²SCAN+rVV10": [-5.54, -7.97, -8.42, -8.86], "optB88-vdW": [-5.32, -7.75, -8.21, -8.64], "RPBE": [-5.04, -7.47, -7.92, -8.36]}, "agreement": "The functionals agree on the sign at 300 °C, where they differ by up to 0.50 eV, or 6% of its mean size."}, "SiH3N(CH3)2": {"reaction": "SiH3N(CH3)2(g) → 1/4 Si3N4(s) + 1/4 SiC(s) + H2(g) + 7/4 CH4(g)", "electronic energy, and free energy at 200, 300 and 400 °C with each gas at 1 bar, in eV": {"rev-vdW-DF2": [-2.97, -3.84, -4.0, -4.16], "r²SCAN+rVV10": [-3.24, -4.11, -4.27, -4.43], "optB88-vdW": [-3.0, -3.87, -4.04, -4.19], "RPBE": [-2.63, -3.5, -3.66, -3.82]}, "agreement": "The functionals agree on the sign at 300 °C, where they differ by up to 0.61 eV, or 15% of its mean size."}}, "decomposition_in_the_gas": {"method": "Single points in Gaussian bases in our DFT code, on PBE0-D3(BJ) structures, for the single steps that a search with the learned potential OrbMol-v2 found likeliest. Saddles have transition-state theory's rates, and bonds that break without one a ceiling, from rejoining at every collision. The rates are for 10 Pa of the vapour in 100 Pa of N2, and are forward ones alone, so less is lost where the products rejoin. Surfaces, chains and routes of several steps aren't counted, and can be far faster. Against 5 measured rates of silanes' and aluminium alkyls' eliminations at high pressure, the rates were off by a mean factor of 18.1 in ωB97M-V, 19.8 in PBE0-D3(BJ) and 86.0 in r²SCAN-D4. As free-energy barriers, in ωB97M-V, 8 differences between them of over 0.2 eV (0.68 on average) were 29% off, and 100% had the right sign. So ωB97M-V missed our pass mark (tenfold, with differences under 50% off and 85% right in sign). No transition metal's rate was checked, nor the slowing at low pressure. These rates aren't in the simulation.", "Pt(CH3)2(cod)": {"fastest_at_400_°C": "Pt(CH3)2(cod) → Pt(CH3)2 + cod", "doubts": ["The total lacks Pt(CH3)2(cod) → Pt(cod) + C2H6, which has no rate but may be faster.", "A cyclic diene can pass its hydrogens to the metal and on to another ligand, or lose them as H2, in several steps, which the total lacks."], "log10 of a ceiling on the calculated channels' forward rate per second at 200, 300 and 400 °C": {"ωB97M-V": [-5.3, -0.9, 2.2], "PBE0-D3(BJ)": [-5.6, -1.1, 2.0], "r²SCAN-D4": [-6.0, -1.4, 1.7], "ωB97M(2)": [-8.2, -3.2, 0.2], "CCSD(T)": [-5.4, -0.9, 2.2]}}, "SiH3N(CH3)2": {"fastest_at_400_°C": "SiH3N(CH3)2 → SiHN(CH3)2 + H2", "log10 of the calculated channels' forward rate per second at 200, 300 and 400 °C": {"ωB97M-V": [-14.8, -9.8, -6.3], "PBE0-D3(BJ)": [-13.4, -8.7, -5.3], "r²SCAN-D4": [-12.9, -8.3, -4.9], "ωB97M(2)": [-15.8, -10.6, -7.0], "CCSD(T)": [-15.0, -10.0, -6.5]}}}}, "simulated_growth": {"about": "Simulated every 25 °C. Growth is the metal's atoms a nm² in the last cycle, and counts from 0.15. It's unlimited, as in chemical vapour deposition, if it's over 30 or if a dose of the precursor by itself still deposits over a quarter as much after 200 to 1,900 s of it, on the shared steps, which lack any traps or routes that this cycle's add. That deposit may then still be changing, by tenfold or more. What one reactant deposits otherwise is named at about that share, and etching is a net loss of the metal. Such rates assume an endless supply of gas. Self-limited growth needn't be saturated, since the cycle may clear the residues that stop a reactant by itself. A window is where growth is self-limited, the metal's share of the deposit is within 9 at.% of the film's, the precursor doesn't go on depositing with its residues, and no foreign solid is named. One is named only if it's favoured at the end of every dose (in unlimited growth, of the precursor's), among the elements and the incomplete set of compounds, nearly all binary, that were calculated. The face also has to hold over one atom a nm² of each of its foreign elements, even if only in whole ligands, so a solid may be favoured within a window too. Of several, the one that gains most for each of its atoms is named, though another may be more stable. Where the cycles swing, and no solid passes that test in all of them, one that passes it in over half of them is named. All four functionals put every checked deposition from a halide, a carbonyl or RuO4 too far uphill, by about half of its enthalpy's mean size, so a lack of growth, or etching, may be false even where they agree.", "doubt": "Any metal from the precursor by itself grows at this compound face's rates, though it would soon cover the face, so such growth may be false. The precursor's carbon has no sink in the model's main runs, so any that stays shuts the face, and limits the growth by assumption. A lack of deposition by the precursor alone, or a window's upper end, is therefore no sign that it's stable. In the other limit, if its carbon can also become graphite with no barrier, which may be too easy, the precursor alone first goes on depositing at 550 °C in rev-vdW-DF2. Only bare C atoms and chains become graphite, so any other fragments can jam the face, and delay that by over 100 K. Near or below the simulated amounts of Si*, DFT's layers rebuild the face or react, so their saturation is unsure, and a real face may go on reacting.", "rev-vdW-DF2": {"outcomes": {"50 to 200 °C": "no growth of PtSi", "225 to 575 °C": "no growth of PtSi, with solid C favoured", "600 to 650 °C": "self-limited growth, with solid C favoured"}, "°C": [100, 150, 200, 250, 300, 350, 400], "Pt in a cycle": [0, 0, 0, 0, 0, 0, 0], "Si in a cycle": [0, 0, 0, 0, 0, 0, 0], "Pt from the precursor alone, with no sink for its carbon": [0.0066, 0, 0, 0.012, 0, 0, 0], "Pt from the precursor alone, if its residues can form solids, and its carbon graphite, with no barrier": [0.0066, 0, 0, 0.012, 0, 0, 0], "still_changing_in_the_last_cycle": "250 °C", "where_the_layer_swings_from_cycle_to_cycle_so_that_the_last_ones'_mean_is_given": "600 °C", "C left in broken ligands by its first dose": [8.1, 10, 11, 11, 11, 17, 22], "at_400_°C_where_the_cycles_give_no_growth": {"left_on_each_nm2": {"Si*": 16, "CH2CCHCHCHCHCC*": 2.7, "CH2CCHCH*": 0.13, "CHCHCC*": 0.12}, "most_limiting_step": "None was found within a few cycles, but making CH2CCHC* → CH2C* + CHC* ten times faster both ways helps later. Over the last 20 of 200 more cycles the mean growth is 4.8e-06 with that haste, and 2.6e-06 without. No other step was followed so long."}}, "r²SCAN+rVV10": {"outcomes": {"50 to 250 °C": "no growth of PtSi", "275 to 650 °C": "no growth of PtSi, with solid C favoured"}, "°C": [100, 150, 200, 250, 300, 350, 400], "Pt in a cycle": [0, 0, 0.0081, 0, 0, 0, 0], "Si in a cycle": [0, 0, 0.0081, 0, 0, 0, 0], "Pt from the precursor alone, with no sink for its carbon": [0, 0, 0.006, 0, 0, 0, 0], "Pt from the precursor alone, if its residues can form solids, and its carbon graphite, with no barrier": [0, 0, 0.006, 0, 0, 0, 0], "still_changing_in_the_last_cycle": "150 °C", "C left in broken ligands by its first dose": [0.85, 9.7, 11, 11, 17, 23, 23], "at_400_°C_where_the_cycles_give_no_growth": {"left_on_each_nm2": {"Si*": 16, "CH2CCHCHCHCHCC*": 2.9}, "most_limiting_step": "The face is still slowly filling with C, of which the doses remove less than they bring."}}, "optB88-vdW": {"outcomes": {"50 to 200 °C": "no growth of PtSi", "225 to 575 °C": "no growth of PtSi, with solid C favoured", "600 to 625 °C": "self-limited growth, with solid C favoured", "650 °C": "unlimited growth, with solid C favoured"}, "°C": [100, 150, 200, 250, 300, 350, 400], "Pt in a cycle": [0, 0, 0, 0, 0, 0, 0], "Si in a cycle": [0, 0, 0, 0, 0, 0, 0], "Pt from the precursor alone, with no sink for its carbon": [0.012, 0, 0, 0.014, 0, 0, 0], "Pt from the precursor alone, if its residues can form solids, and its carbon graphite, with no barrier": [0.012, 0, 0, 0.014, 0, 0, 0], "still_changing_in_the_last_cycle": "250 °C", "where_the_layer_swings_from_cycle_to_cycle_so_that_the_last_ones'_mean_is_given": "600 to 650 °C", "C left in broken ligands by its first dose": [8.6, 10, 11, 11, 12, 19, 23], "at_400_°C_where_the_cycles_give_no_growth": {"left_on_each_nm2": {"Si*": 16, "CH2CCHCHCHCHCC*": 2.9}, "most_limiting_step": "The face is still slowly filling with C, of which the doses remove less than they bring."}}, "RPBE": {"outcomes": {"50 to 200 °C": "no growth of PtSi", "225 to 550 °C": "no growth of PtSi, with solid C favoured", "575 °C": "self-limited growth, with solid C favoured", "600 to 650 °C": "unlimited growth, with solid C favoured"}, "°C": [100, 150, 200, 250, 300, 350, 400], "Pt in a cycle": [0, 0, 0, 0, 0.0058, 0, 0], "Si in a cycle": [0, 0, 0, 0, 0.0058, 0, 0], "Pt from the precursor alone, with no sink for its carbon": [0, 0, 0.0071, 0, 0.008, 0, 0], "Pt from the precursor alone, if its residues can form solids, and its carbon graphite, with no barrier": [0, 0, 0.0071, 0, 0.008, 0, 0], "still_changing_in_the_last_cycle": "200 and 300 °C", "C left in broken ligands by its first dose": [0, 0, 0.035, 0.86, 4.3, 4.2, 4.2], "at_400_°C_where_the_cycles_give_no_growth": {"left_on_each_nm2": {"Si*": 7.1, "CH2CCHCHCHCHCC*": 2.5}, "most_limiting_step": "Pt(CH3)2(cod)* → Pt(CH3)2* + cod*, in the dose and purge of Pt(CH3)2(cod). Its barrier on the bare face is 0.67 eV. Made ten times faster both ways, it raises the growth a few cycles later from 4.1e-05 to 0.00039, the most of 24 tried that pile up no residue. Over the last 20 of 200 more cycles the mean growth is 0.00039 with that haste, and 3.9e-05 without."}}, "rev-vdW-DF2, if every adsorbate crowds every other": {"50 to 375 °C": "no growth of PtSi", "400 to 600 °C": "no growth of PtSi, with solid C favoured", "625 °C": "self-limited growth, off the film's composition, with solid C favoured", "650 °C": "no growth of PtSi, with solid C favoured"}}, "one_simulated_cycle": {"about": "The mean of the last 38 of the 100 cycles, which swing, of rev-vdW-DF2's simulation at 600 °C, on each nm². Only the largest amounts are given.", "doses": [{"dose": "Pt(CH3)2(cod)", "gases_given_off_less_taken_up": {"H2(g)": 0.63, "CH3(g)": 0.29, "Pt(CH3)2(cod)(g)": -0.27, "C2H2(g)": 0.12, "C2H4(g)": 0.12}, "left_after_its_purge": {"Si*": 16, "CHCHCC*": 2.9, "CCHCC*": 1.4, "CH2CCHCHCHCHCC*": 0.15}, "change_in_solids": {"PtSi(s)": 0.22}}, {"dose": "SiH3N(CH3)2", "gases_given_off_less_taken_up": {"C2H2(g)": 0.94, "H2(g)": 0.56, "SiH3N(CH3)2(g)": -0.27, "CH3NCH2(g)": 0.27}, "left_after_its_purge": {"Si*": 16, "CCHCC*": 2.1, "CHCHCC*": 2.0}, "change_in_solids": {"PtSi(s)": 0.046}}]}, "simulated_window_up_to_400_°C": {"rev-vdW-DF2": "none", "r²SCAN+rVV10": "none", "optB88-vdW": "none", "RPBE": "none", "agreement": "No functional has one.", "rev-vdW-DF2, if every adsorbate crowds every other": "none"}}